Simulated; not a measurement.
{"formula": "RbClO3", "space_group": "R3m", "property": "the electronic and static permittivities, Born charges and optical vibrations at Γ", "method": {"name": "the dielectric response, starting from the crystal as relaxed in r²SCAN+D4", "program": "our DFT code", "run_in": "r²SCAN+D4", "as_run": ["Our DFT code calculated the response to a field by perturbation theory in r²SCAN, and the vibrations at Γ from displacements in r²SCAN+D4, for the relaxed crystal."], "by_quantity": ["birefringence: r²SCAN, of the electrons alone, at long wavelengths; in size", "electronic permittivity: r²SCAN", "refractive index: r²SCAN, of the electrons alone, at long wavelengths"], "in_general": "Perturbation theory gives the electronic permittivity and, except in most magnets, the Born charges. Where it can't take the ground state's functional, another stands in. Harmonic vibrations give the ions' part. Against measurements, r²SCAN's electronic permittivity was typically 5% off (HSE06's 2%), at worst 31% high or 66% low, and the top frequency 3%. Across 120 crystals, r²SCAN's static permittivity was typically 4% off below 20, and 21% above. Our DFT code gives the electrons' response and force constants. A repeat uses VASP. Our own scripts take slopes where runs give only forces or Berry phases, impose symmetry and sum rules, find the modes, and apply Gonze and Lee's formulas."}, "notes": ["Our DFT code calculated the response to a field by perturbation theory in r²SCAN, and the vibrations at Γ from displacements in r²SCAN+D4, for the relaxed crystal."], "structure": {"cell": {"a": 6.05, "c": 8.025}, "sites": [["Rb", "3a", 0, 0, 0], ["Cl", "3a", 0, 0, 0.4656], ["O", "9b", 0.1319, 0.8681, 0.3944]], "relaxed_in": "r²SCAN+D4", "starting_structure": "a measured one from the Crystallography Open Database"}, "values": {"electronic_permittivity": "2.43 (in r²SCAN)", "static_permittivity": 5.2, "refractive_index": "1.557 (in r²SCAN)", "birefringence": "0.116 (in r²SCAN)", "lowest_optical_vibration_at_Γ_in_cm⁻¹": 84, "highest_vibration_at_Γ_without_the_longitudinal_shift_in_cm⁻¹": 946, "highest_vibration_at_Γ_with_the_longitudinal_shift_in_cm⁻¹": 1023}, "notes_on_the_results": {"notes": ["Electronic permittivity ε∞, with the ions held: 2.54 in the plane of a and b and 2.19 along c, with a mean of 2.43. Well below the gap and above the vibrations, the mean gives a refractive index of 1.557, and the birefringence is 0.116, with the lower index for a field along c.", "Born charges in e, as means over directions: Rb +1.25, Cl +2.30 (principal values +1.05, +2.92 and +2.92), O −1.18 (principal values −2.09, −0.82 and −0.64). For a shift and a field along c they are +1.17, +1.05 and −0.74.", "Static permittivity, with the ions free and the cell held: 5.33 in the plane of a and b and 5.02 along c, with a mean of 5.23. Of the 2.80 that the ions add to the mean, 1.41 comes from the vibration at 106 cm⁻¹ (kinetic energy 49% Rb, 29% O and 22% Cl), 0.90 from that at 84 cm⁻¹ (49% Rb, 29% O and 21% Cl) and 0.28 from that at 946 cm⁻¹ (61% O and 39% Cl). The polar vibrations' mean frequency, weighted by what each adds and taken over inverse squares, is 104 cm⁻¹.", "Optical vibrations at Γ, without the longitudinal shift, in cm⁻¹: 84*, 106* (×2), 136, 153* (×2), 481* (×2), 610*, 939*, 946* (×2). Those marked * are infrared-active. The lowest one's kinetic energy is 49% Rb, 29% O and 21% Cl, and the highest one's 61% O and 39% Cl. With the field that a long polar wave brings, the highest frequency in any direction is 1023 cm⁻¹."]}, "run_times": {"this_calculation": ["Our DFT code, r²SCAN+D4 finite-difference Γ-point phonons with their ground state (5 atoms, 108 k-points): 30 s on 4 vCPUs (Intel Xeon).", "Our DFT code, r²SCAN DFPT permittivity and Born charges with their ground state (5 atoms, 108 k-points, 108-point k-mesh for the density and further k-points of its own for the field's response): 7 s on 4 vCPUs (AMD EPYC).", "Together these used 2.5 vCPU-minutes."]}}